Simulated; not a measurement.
{"material": "amorphous Ge₄₇Se₃₀Te₂₃", "family": "selector and phase-change alloys", "design": {"base": "Ge", "second": "Te", "second_percent": 23, "third": "Se", "third_percent": 30, "fourth": null, "fourth_percent": 0}, "nominal_atomic_percent": {"Ge": 47.0, "Se": 30.0, "Te": 23.0}, "method": "One cell of this glass, which learned potentials quenched from the melt and DFT then relaxed. One cell's values scatter about the glass's. The melts were cooled under a load, which was chosen to bring six trial glasses near their measured densities. So fast a quench leaves more disorder than a real glass has, and the composition may really crystallise or unmix. VASP then calculated the cells in r²SCAN+rVV10 at one k-point, without spin. A cell counts as relaxed if no force is over 0.15 eV/Å. A learned potential proposes how the ions follow a strain or a field, and directions in which it slides are pinned. That can leave one cell's modulus a fifth too high. The moduli are Voigt's averages, an upper bound. Neighbours are counted within 0.4 Å of the sum of their covalent radii but not across four-membered rings, and their means are over the atoms. The mean bond length averages each kind of bond's median. The formation energy is from the elements' crystals and molecules, whose runs had their own cutoff and k-meshes, with no correction. The electrons' responses are plain r²SCAN's. The spectrum is of independent electrons on a finer mesh, with the empty bands raised by HSE06's shift. Tauc's line is fitted where α is 100,000 to 400,000 per cm. The index is at 1550 nm, from that spectrum alone. The index leaves out the defects' absorption, below the Tauc gap or under 0.25 eV in r²SCAN. A nearly gapless cell's index can be a fifth from the others'.", "check_against_measurements": {"summary": "Against measurements on chalcogenide films and glasses, this method's mean error, and its root-mean-square error in a change, were: density 3% low and 4% (32 cases, and 1 with no value); Young's modulus 14% low and 20% (32 cases); index 7% high and 11% (18 cases); dielectric constant κ 4% high and 24% (8 cases, and 2 with no value); Tauc gap 22% low and 29% (27 cases). Over amorphous materials of all sorts, they were 1% high and 2% for 50 bond lengths, and 1% high and 13% for 53 coordination numbers. Between like materials the Tauc gap did no better than predicting no change. There were too few cases to judge dielectric constant κ. No formation energy or thermal conductivity was compared.", "properties": {"density": {"bar": "met", "least_change_taken_as_resolved": "10%"}, "Young's modulus": {"bar": "missed, with an error in a change of 20%, against a bar of 13% and 44% for predicting no change", "least_change_taken_as_resolved": "22%"}, "refractive index": {"bar": "missed, with an error in a change of 11%, against a bar of 3.5% and 22% for predicting no change", "least_change_taken_as_resolved": "13%"}, "mean bond length": {"bar": "missed, with an error in a change of 2.7% among films, against a bar of 2% and 22% for predicting no change", "least_change_taken_as_resolved": "4%"}, "mean coordination number": {"bar": "missed, with an error in a change of 13% (15% among films), against a bar of 10% and 69% for predicting no change", "least_change_taken_as_resolved": "17%"}}, "failed": {"Tauc gap, between like materials": "an error in a change of 29%, against a bar of 9% and 24% for predicting no change"}}, "atoms_in_the_cell": {"Ge": 47, "Se": 30, "Te": 23}, "density_g_per_cm3": 5.1, "youngs_modulus_gpa": 28.448, "mean_coordination": 2.88, "mean_bond_length_angstrom": 2.57, "formation_energy_ev_per_atom": -0.045, "static_dielectric_constant": 22.201, "refractive_index": 3.888, "tauc_gap_ev": 0.671, "bulk_modulus_gpa": 18.597, "shear_modulus_gpa": 11.424, "electronic_dielectric_constant": 12.706, "hse06_gap_between_levels_at_gamma_ev": 1.049, "failures": [], "structure_from_the_learned_potential": {"cubic_cell_side_angstrom": 14.132, "positions_angstrom": {"Ge": [[7.831, 5.066, 9.044], [13.23, 1.798, 11.309], [11.192, 12.625, 12.974], [7.464, 7.071, 11.473], [12.191, 14.106, 4.278], [6.178, 13.281, 1.43], [0.088, 8.019, 8.634], [13.242, 7.898, 10.868], [7.237, 5.133, 5.503], [14.034, 5.156, 1.197], [8.656, 9.875, 13.443], [12.308, 5.644, 4.694], [0.505, 3.578, 7.811], [11.433, 12.944, 8.541], [10.424, 4.495, 0.629], [7.249, 8.697, 3.808], [4.291, 5.638, 11.454], [1.125, 7.131, 14.053], [3.997, 11.434, 7.754], [10.205, 2.64, 9.432], [9.922, 6.326, 8.649], [10.513, 0.678, 2.465], [1.623, 10.725, 1.624], [10.099, 9.334, 5.533], [7.379, 2.767, 1.827], [4.231, 0.653, 2.533], [13.478, 9.892, 7.284], [6.301, 12.398, 10.976], [6.775, 1.754, 7.787], [4.881, 8.616, 13.378], [4.203, 13.131, 13.884], [4.382, 2.792, 13.798], [13.342, 11.246, 1.382], [1.152, 12.978, 9.259], [10.813, 8.141, 10.081], [14.124, 2.728, 4.355], [4.557, 11.302, 4.294], [4.348, 0.467, 5.183], [3.913, 4.275, 9.165], [11.425, 2.252, 0.667], [12.429, 4.251, 11.243], [7.614, 3.386, 10.992], [9.78, 11.301, 3.438], [0.188, 9.369, 12.562], [13.755, 6.653, 6.553], [7.491, 13.369, 7.833], [0.872, 13.289, 12.538]], "Se": [[6.159, 12.986, 4.915], [1.001, 4.654, 3.324], [7.676, 9.625, 5.936], [3.424, 6.152, 13.73], [0.098, 5.776, 11.435], [4.365, 13.721, 11.527], [13.208, 13.353, 0.229], [5.121, 7.94, 10.92], [12.332, 11.613, 3.537], [13.648, 3.007, 0.127], [2.503, 11.326, 13.554], [11.935, 3.239, 5.1], [7.277, 7.777, 13.881], [14.073, 0.858, 2.944], [1.399, 2.047, 6.098], [11.68, 4.698, 8.869], [11.849, 6.007, 1.777], [2.46, 10.89, 9.438], [8.537, 1.602, 3.534], [6.455, 11.062, 12.928], [5.61, 2.414, 9.854], [8.906, 9.357, 10.944], [13.66, 8.744, 5.232], [6.312, 4.791, 12.572], [3.452, 13.717, 7.341], [8.752, 3.223, 7.457], [6.324, 6.159, 7.583], [2.75, 0.867, 0.528], [3.884, 9.812, 6.005], [8.313, 4.944, 1.603]], "Te": [[5.721, 6.646, 3.826], [12.132, 9.447, 0.01], [2.375, 12.482, 3.431], [5.185, 2.855, 6.031], [6.289, 10.821, 8.84], [2.173, 5.738, 6.539], [6.789, 1.326, 13.827], [1.948, 2.617, 9.871], [2.641, 7.565, 8.576], [8.442, 13.718, 10.357], [9.532, 8.675, 2.526], [10.269, 5.364, 12.298], [12.527, 1.403, 8.683], [13.758, 12.472, 6.996], [9.76, 13.418, 6.46], [9.98, 6.596, 5.965], [10.942, 9.956, 8.153], [9.476, 12.812, 1.047], [10.713, 1.22, 12.506], [5.735, 10.225, 2.281], [13.477, 11.701, 10.964], [1.984, 8.268, 2.251], [4.858, 3.373, 2.357]]}}, "structure_relaxed_by_dft": {"cubic_cell_side_angstrom": 14.158, "positions_angstrom": {"Ge": [[7.791, 5.022, 9.02], [13.281, 1.759, 11.254], [11.212, 12.607, 12.998], [7.345, 7.074, 11.621], [12.275, 14.134, 4.355], [6.388, 13.03, 1.07], [0.121, 8.082, 8.646], [13.242, 7.955, 10.872], [7.309, 5.101, 5.461], [14.107, 5.165, 1.192], [8.702, 9.838, 13.495], [12.341, 5.648, 4.699], [0.512, 3.676, 7.737], [11.419, 13.059, 8.451], [10.498, 4.506, 0.621], [7.298, 8.717, 3.851], [4.232, 5.546, 11.59], [1.103, 7.152, 14.113], [3.998, 11.431, 7.838], [10.256, 2.659, 9.476], [9.874, 6.354, 8.71], [10.606, 0.74, 2.538], [1.614, 10.744, 1.628], [10.164, 9.304, 5.543], [7.443, 2.744, 1.824], [4.341, 0.527, 2.509], [13.438, 9.941, 7.313], [6.332, 12.477, 11.04], [6.794, 1.692, 7.808], [4.634, 8.429, 13.562], [4.117, 13.168, 13.886], [4.51, 2.715, 13.758], [13.368, 11.293, 1.396], [1.12, 13.022, 9.265], [10.793, 8.208, 10.112], [0.002, 2.707, 4.342], [4.587, 11.34, 4.306], [4.33, 0.494, 5.222], [3.9, 4.341, 9.247], [11.527, 2.273, 0.672], [12.462, 4.273, 11.222], [7.594, 3.342, 11.035], [9.811, 11.316, 3.49], [0.177, 9.43, 12.566], [13.787, 6.697, 6.558], [7.484, 13.29, 7.784], [0.827, 13.325, 12.499]], "Se": [[6.171, 13.05, 4.872], [1.057, 4.603, 3.312], [7.728, 9.668, 5.966], [3.41, 6.072, 13.922], [0.112, 5.806, 11.341], [4.345, 13.756, 11.525], [13.219, 13.403, 0.217], [4.969, 7.87, 11.063], [12.356, 11.613, 3.558], [13.73, 3.074, 0.039], [2.447, 11.355, 13.555], [11.95, 3.22, 5.064], [7.166, 7.859, 14.028], [14.102, 0.851, 2.903], [1.386, 2.033, 6.109], [11.678, 4.738, 8.863], [11.933, 6.08, 1.69], [2.362, 10.893, 9.447], [8.564, 1.602, 3.565], [6.589, 11.286, 13.114], [5.57, 2.434, 9.858], [8.858, 9.428, 10.989], [13.626, 8.784, 5.245], [6.344, 4.78, 12.644], [3.579, 13.78, 7.464], [8.746, 3.225, 7.496], [6.32, 6.128, 7.484], [2.775, 0.91, 0.545], [3.879, 9.856, 6.028], [8.389, 4.933, 1.631]], "Te": [[5.768, 6.672, 3.826], [12.16, 9.517, 14.14], [2.373, 12.492, 3.443], [5.197, 2.872, 6.036], [6.168, 10.684, 9.095], [2.209, 5.8, 6.49], [6.948, 1.312, 13.786], [1.898, 2.669, 9.829], [2.685, 7.626, 8.535], [8.461, 13.785, 10.319], [9.573, 8.695, 2.536], [10.277, 5.342, 12.3], [12.56, 1.444, 8.626], [13.796, 12.511, 6.98], [9.78, 13.57, 6.382], [10.037, 6.579, 6.018], [10.887, 10.027, 8.151], [9.581, 12.849, 1.135], [10.763, 1.198, 12.539], [5.69, 10.151, 2.285], [13.4, 11.767, 10.961], [1.93, 8.288, 2.298], [4.91, 3.335, 2.29]]}}, "run_times": ["melt and quench on a learned NEP in LAMMPS, and an anneal on PET-MAD-S 1.6, 6 runs (100 atoms): 951 to 995 s each on 4 vCPUs (AMD EPYC).", "r²SCAN+rVV10 relaxation in VASP, 6 runs (100 atoms): 375 to 974 s each on 16 vCPUs (AMD EPYC).", "r²SCAN response to a field in VASP, 2 runs (100 atoms): 2,361 to 2,533 s each on 16 vCPUs (AMD EPYC).", "r²SCAN+rVV10 force constants in VASP, 2 runs (100 atoms): 327 to 810 s each on 16 vCPUs (AMD EPYC, Intel Xeon).", "r²SCAN+rVV10 elastic constants in VASP, 6 runs (100 atoms): 532 to 1,382 s each on 16 vCPUs (AMD EPYC, Intel Xeon).", "HSE06 levels in VASP, 4 runs (100 atoms): 115 to 309 s each on 16 vCPUs (AMD EPYC, Intel Xeon).", "r²SCAN optical spectrum in VASP, 4 runs (100 atoms): 393 to 788 s each on 16 vCPUs (AMD EPYC, Intel Xeon).", "r²SCAN response to a field in VASP, with no result, 2 runs: 3,949 to 7,659 s each on 16 vCPUs (AMD EPYC, Intel Xeon)."]}